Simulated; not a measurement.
{"formula": "YNi5Sb3", "space_group": "Cmcm", "property": "optical response and colour of a metal", "method": {"name": "r²SCAN", "program": "dft", "known_error": "In our tests on 21 metals, its reflectance near 633 nm missed the measured one by 4 percentage points in the median, but by 19 to 28 in copper, TiN and AuAl₂, and in an earlier test by 38 in VN."}, "notes": ["The spectrum is that of independent particles, without local fields or spin–orbit coupling. The free electrons' damping isn't calculated, but taken as 0.1 eV. The transitions between bands are smeared by 0.1 eV, and their lifetimes, which would smooth peaks and dips, are left out.", "A reflectance is a flat surface's at normal incidence, and the colour is that of its mirror reflection in daylight. They and ε are means over polarisations. The film is free-standing and has that mean ε, and the sunlight is AM1.5G. The sphere is far smaller than the wavelength, and a value for a range is a mean over photon energy.", "The lowest plasmon is taken as the first energy at which ε₁ rises through zero with an ε₂ under 2, or under 5 if that zero is sharp. The strongest peak of energy loss can lie far higher. Over 8 eV ε₁ often grazes zero, so the plasmon can be many eV wide, and another zero could have counted. Its energy hasn't been tested against measurement."], "caution": "The crystal's structure or ground state is in some doubt; see the notes after the results.", "values": {"unscreened_plasma_energy_of_free_electrons_eV": 3.3, "least_unscreened_plasma_energy_over_polarisations_eV": 2.24, "polarisation_of_plasmon_and_onset": "along a", "lowest_plasmon_eV": 16.75, "interband_onset_eV": null, "reflectance_percent": {"450 nm": 44, "550 nm": 48, "633 nm": 51, "650 nm": 50}, "permittivity_at_633_nm": {"ε1": -0.65, "ε2": 17}, "interband_ε2": {"0.5 eV": 69, "0.75 eV": 42, "1 eV": 34, "1.25 eV": 28, "1.5 eV": 19, "2 eV": 16, "3 eV": 12, "5 eV": 8.3}, "plasmonic_quality_−ε1/ε2_at_633_nm": 0.04, "colour_CIELAB": {"L*": 75, "a*": 2, "b*": 5, "C*": 5}, "sunlight_absorbed_by_an_opaque_piece_percent": 44, "daylight_through_a_10_nm_film_percent": 32, "width_of_hyperbolic_range_eV": 0.0, "absorption_of_a_small_sphere_in_water_um2_per_um3": {"400 to 700 nm": 18, "700 to 1350 nm": 6.6}, "mean_interband_ε2_from_800_to_2500_nm": 35}, "structure": {"cell": {"a": 4.231, "b": 13.941, "c": 10.183}, "sites": [["Y", "4c", 0, 0.2621, 0.25], ["Ni", "4a", 0, 0, 0], ["Ni", "8f", 0, 0.1796, 0.5381], ["Ni", "8f", 0, 0.4606, 0.1217], ["Sb", "4c", 0, 0.9269, 0.25], ["Sb", "8f", 0, 0.3605, 0.5819]], "relaxed_in": "r²SCAN", "starting_structure": "a guess, made by putting other elements into a known structure and scaling its cell"}, "ground_state": {"method": "r²SCAN", "program": "dft", "energy_above_hull_meV_per_atom": 79, "magnetic_order": "none"}, "notes_on_the_results": {"notes": ["The free electrons' plasma energy is 3.30 eV (4.1 along a, 2.2 along b and 3.3 along c). The plasmon is given for light polarised along a, where the crystal conducts best. That polarisation's ε₁ first rises through zero at 1.63 eV, but with an ε₂ of 14 that is too damped to count as a plasmon. The lowest zero that is sharp, or has little loss, is the plasmon at 16.75 eV.", "For light polarised along a, the ε₂ of the transitions between bands is already over 1 at 0.3 eV, the lowest energy that is looked at, so no onset is given. A clear window, in which it stays under 1 just above the plasmon, is looked for only where the plasmon lies under 5 eV.", "At 633 nm, by axis, ε is 2.4 + 14i along a, −4.0 + 21i along b and −0.31 + 16i along c. Depending on the polarisation, it reflects 45% along a, 58% along b and 50% along c, a contrast of 13 points.", "The absorption of a small sphere of it in water has no strong, clear peak between 0.5 and 5 eV, but rises to 52 μm² per μm³ by 5 eV. The sphere's plasmon needs ε₁ near −3.5 and a small ε₂.", "From 2.74 eV to 4.08 eV, ε₁ is negative for one polarisation and positive for another, and that is the widest of several such stretches. But to count as hyperbolic it has to be larger in size than ε₂ in both, and no such range is 0.05 eV wide. Within that stretch it comes nearest at 3.32 eV, where ε is 1.7 + 11i along a, −1.5 + 10i along b and 1.4 + 9.5i along c.", "The remaining notes are on the crystal's structure and ground state.", "The crystal's relaxation moved far from the starting structure."]}, "run_times": {"this_property": ["r²SCAN single point with independent-particle optics (18 atoms, 240 k-points, 120-point k-mesh for the optics, 299 bands, k·p interpolation between the k-points): 3.7 min on 16 vCPUs (Intel Xeon)."]}}